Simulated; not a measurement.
{"material": "amorphous Al₄₉Si₃₃B₁₈ oxynitride with 39% N", "nominal_atomic_percent": {"Al": 20.47, "B": 7.52, "N": 22.7, "O": 35.51, "Si": 13.79}, "how_its_cells_were_made": "The learned potential PET-MAD-S 1.6 cooled 6 melts of about 101 atoms (starting temperature 4100 to 4400 K) at 110 to 120 K/ps, with its pressure corrected to DFT's, to 45% of their starting temperature, and then to 300 K in a few ps. VASP, in r²SCAN+rVV10 without spin, then relaxed each glass's atoms and volume at 0 K. Springs kept the hot anions from pairing. So fast a quench leaves more disorder than a real glass has, and the composition may really crystallise or unmix.", "caution": "Some of these results are doubtful; see the notes after them.", "cell": "Number 4 of 6. One cell's values scatter about the glass's.", "atoms_in_the_cell": {"Al": 21, "B": 8, "N": 23, "O": 37, "Si": 14}, "structure": {"method": "A learned potential's quench, last relaxed in r²SCAN+rVV10 by our DFT code.", "cubic_cell_side_angstrom": 10.46, "positions_angstrom": {"Al": [[6.95, 8.66, 5.07], [3.01, 9.39, 10.35], [7.94, 8.34, 1.15], [6.62, 6.04, 6.78], [0.32, 3.13, 4.68], [7.06, 3.55, 4.08], [10.41, 9.18, 0.11], [4.2, 4.83, 2.38], [8.91, 3.81, 9.81], [5.53, 0.83, 4.37], [5.65, 5.99, 4.3], [8.29, 0.91, 0.3], [8.4, 0.77, 5.03], [1.17, 8.61, 5.17], [3.72, 9.62, 7.39], [6.8, 5.72, 10.29], [7.2, 9.24, 8.11], [0.45, 5.33, 7.08], [5.83, 7.57, 2.3], [0.35, 6.03, 0.9], [3.6, 2.0, 2.83]], "B": [[8.75, 4.86, 5.43], [5.32, 0.77, 7.49], [9.12, 7.53, 6.46], [3.31, 7.62, 3.44], [10.23, 2.62, 8.15], [1.27, 4.25, 9.54], [3.21, 4.76, 7.37], [1.53, 4.49, 2.73]], "N": [[1.45, 10.0, 6.38], [1.84, 2.41, 5.51], [6.35, 9.12, 1.61], [4.35, 6.63, 2.99], [4.87, 3.04, 9.52], [5.47, 9.91, 7.92], [9.34, 2.37, 0.58], [4.0, 3.62, 6.97], [2.28, 5.5, 6.58], [0.33, 3.96, 8.5], [0.6, 9.35, 3.54], [6.59, 1.33, 0.84], [10.04, 4.59, 5.56], [9.81, 6.82, 7.55], [7.4, 5.0, 5.33], [9.86, 7.87, 5.29], [9.98, 1.54, 5.0], [2.68, 7.58, 4.72], [7.56, 7.78, 6.66], [6.2, 1.93, 7.49], [0.53, 1.45, 7.75], [8.8, 2.7, 8.24], [4.42, 3.06, 1.49]], "O": [[10.06, 7.4, 10.46], [6.63, 7.38, 3.92], [8.42, 3.5, 3.05], [3.07, 8.73, 2.61], [3.98, 0.97, 6.83], [8.08, 0.25, 6.71], [3.43, 7.93, 7.24], [2.75, 3.99, 3.08], [5.65, 9.77, 5.11], [9.09, 7.8, 2.45], [4.92, 0.7, 2.76], [7.0, 1.81, 4.53], [1.31, 5.74, 2.32], [4.28, 2.12, 4.57], [8.37, 5.59, 9.42], [3.83, 5.25, 0.57], [7.85, 0.31, 9.09], [1.3, 5.52, 10.01], [4.95, 6.27, 5.92], [8.99, 9.83, 0.85], [2.26, 0.91, 2.68], [5.63, 4.42, 3.47], [9.58, 4.8, 0.99], [6.34, 4.72, 7.89], [2.1, 3.29, 10.14], [0.46, 3.54, 2.87], [6.97, 3.99, 0.27], [5.51, 6.62, 9.53], [8.25, 9.65, 4.2], [1.47, 9.59, 0.88], [3.15, 7.69, 10.14], [7.95, 8.13, 9.39], [3.53, 5.27, 8.63], [0.06, 9.46, 8.9], [4.21, 10.43, 0.44], [2.57, 10.07, 8.76], [7.01, 6.68, 1.27]], "Si": [[9.49, 3.41, 1.87], [5.86, 2.76, 0.46], [5.41, 3.39, 7.95], [3.28, 6.82, 6.09], [1.82, 9.83, 2.53], [7.8, 1.41, 7.86], [9.55, 8.62, 3.75], [3.43, 2.36, 5.97], [3.94, 6.38, 9.75], [1.07, 10.33, 8.05], [9.12, 7.01, 9.07], [5.54, 0.07, 1.34], [3.63, 3.62, 0.03], [0.8, 1.15, 6.03]]}}, "density": {"method": "The volume that VASP's r²SCAN+rVV10 gave after the learned potential's quench.", "known_error": "It was 4% from the measured density (root mean square) in 45 oxide glasses and dense films.", "g_per_cm3": 2.84}, "thermal_conductivity": {"method": "Calculated by the harmonic theory of Allen and Feldman, in r²SCAN+rVV10 without spin, by our plane-wave PAW DFT code. That relaxed the cell's atoms again at its volume, to 0.003 eV/Å, and found its force constants by perturbation theory, at 500 eV and Γ. They were interpolated to 4×4×4 wavevectors, with the long-ranged forces of the Born charges. A mode's diffusivity sums its couplings to the others by the heat flux, and we gave that sum's delta function a Gaussian's standard deviation of 1.6 meV, which is four spacings of the lower half of the modes. The modes have Bose–Einstein statistics, and the structure is frozen at every temperature. Anharmonicity, the long free paths of sound waves, any electrons' heat and a film's interfaces are left out.", "known_error": "It usually reads low, and it failed its check on films. For about 55 bulk oxide glasses at room temperature, it gave a median 0.8 of the measured value, and 0.65 to 1.1 for eight in ten. About a quarter of those were measured as diffusivities, which we multiplied by our own heat capacities. For 19 oxide and nitride films the median was 0.8 too, but that range was 0.5 to 1.6, and it predicted the changes between one laboratory's films no better than assuming none. In–Zn and In–Ga–Zn oxides read 0.45 to 0.75, and no oxide of Hf or Zr could be checked. Other temperatures are nearly unchecked, and the cold values can be much lower still, as Si₃N₄'s was at 100 K.", "at_300_k_w_per_m_k": 1.21, "along_x_y_and_z_at_300_k_w_per_m_k": [1.27, 1.23, 1.13], "by_temperature_w_per_m_k": {"100 K": 0.489, "150 K": 0.756, "200 K": 0.955, "250 K": 1.1, "300 K": 1.21, "400 K": 1.36, "500 K": 1.44, "600 K": 1.5}}, "dielectric_response": {"method": "Perturbation theory in r²SCAN+rVV10 by our DFT code, on a shifted 2×2×2 mesh, with the ions' part from the harmonic modes at Γ. One soft mode can dominate that part in a cell.", "known_error": "These weren't themselves checked against measurements. In 356 oxide cells both constants were a median 2% above those of a method in VASP, whose static constant erred by about 25% against measured oxides. That one was 1.6 to 1.8 times too high for five of nine films with much La or Zr, and only 0.4 to 0.6 of the four highest measured constants, those of Nb₂O₅, SrTa₂O₆, LaLuO₃ and a bismuth borate.", "electronic_dielectric_constant": 3.13, "static_dielectric_constant": 7.9, "mean_born_charges_e": {"Al": 2.82, "B": 1.99, "N": -2.16, "O": -1.88, "Si": 3.16}}, "notes_on_the_results": {"caution": ["In this cell, as last relaxed in r²SCAN+rVV10 by our DFT code, boron has only two neighbours within 2 Å at 1 of 8 sites. The learned potential's fast quench often leaves such atoms, which a real glass needn't have. In r²SCAN+rVV10, cells with them typically have a harmonic mode at 1,800 to 2,100 cm⁻¹, which cells without them lack."]}, "run_times": ["r²SCAN+rVV10 relaxation, perturbation theory with a field and Allen–Feldman sums in our DFT code (103 atoms): 340 s on 16 vCPUs (AMD EPYC)."]}